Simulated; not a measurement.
{"material": "amorphous SiO₂/largely crystalline HfO₂ with an oxide layer of 75% P and 25% Nb", "family": "dipole layers between amorphous silica and largely crystalline hafnia", "design": {"dopant": "Nb", "codopant": "P", "share": 75}, "added_cations_1e14_per_cm2": {"Nb": 1.81, "P": 5.44}, "method": "Learned potentials made this structure. NEP89 quenched the two films, and PET-MAD relaxed them, and then, with every mass set to 25 u, melted the middle of the stack at 5000 K, held it at 3200 K for 4.5 ps, cooled it to 1400 K in 9 ps and then to 100 K, and relaxed it. r²SCAN at 500 eV (PAW, Γ point, dipole correction) then relaxed it for up to 12 steps, towards 0.12 eV/Å. Atoms tagged 0 stayed where the potentials put them, and those tagged 2 moved as one body. The undoped stacks' and crystalline oxides' values were calculated beforehand in the DFT code, with the same PAW files. A threshold shift is the vacuum step of a blank, which is the same stack with a layer of HfO₂, less this stack's. Each film's order is measured by the strongest Bragg peak of its outermost 12 cations, which is 1 in a perfect crystal. With only that many atoms, even a glass has a sizeable peak by chance. They are mostly atoms that are held during the melt, so either film can be less ordered nearer the layer. A cell counts only if a chain of bonds to oxygen joins the silica to the hafnia. By our own rule, a bond is within 1.25 times the sum of two covalent radii, or 3.1 Å for Ag, Cd, Hg, Tl, Pb, Bi and Po. This test wasn't applied to the blank's cells, or to those of the check against measurements. In trials with P alone, no chain of bonds joined the silica to the hafnia in 3 of 16 cells. The shift of such a cell is that of two separate faces with the oxide between them, and not of a bonded gate stack.", "check_against_measurements": "This method missed its check: for six elements, differences between mean shifts were 0.32 V off, where 0.25 was allowed and predicting no change gives 0.44. That supports a large change's direction, and not its size. The other quantities are unchecked. No measured shift was compared for Nb. No measured shift was compared for P.", "limits": "There is no silicon channel, gate metal or fixed charge, and the layer was put at the interface by hand. The potentials have no explicit long-range electrostatics. PET-MAD's energies favour large dipoles more than r²SCAN's do, so it probably exaggerates differences between layers. The slab's free faces can set its gap. The melt's height is fixed by an assumed volume for each oxide, which the added thickness mostly repeats.", "zero_of_the_shifts": "The blank only adds HfO₂ to HfO₂, which should shift nothing, yet its vacuum step lies 0.26 ± 0.05 V from that of the stack with no layer, for an unknown cause. So the zero of these shifts is unsure by about that much, and those from the blank were mostly more negative than the measured ones.", "threshold_shift_of_all_cells_V": {"mean": -0.595, "standard_error": 0.086, "cells": 114, "mean_from_the_stack_with_no_layer": -0.318}, "r2SCAN": {"vacuum_step_hafnia_less_silica_eV": -0.509, "slab_gap_eV": 2.444, "highest_filled_state_shares": {"Si": 0.0, "O": 0.95, "Hf": 0.05, "Nb": 0.0, "P": 0.0}, "lowest_empty_state_shares": {"Si": 0.0, "O": 0.31, "Hf": 0.0, "Nb": 0.66, "P": 0.03}, "threshold_shift_V": -1.332, "largest_force_left_eV_per_angstrom": 0.108, "dopants": {"Nb": {"effective_coordination_number": 4.6, "oxygen_bond_angstrom": 1.916, "share_of_its_oxygens_on_Si": 0.18, "share_of_its_oxygens_on_Hf": 0.36}, "P": {"effective_coordination_number": 3.94, "oxygen_bond_angstrom": 1.535, "share_of_its_oxygens_on_Si": 0.17, "share_of_its_oxygens_on_Hf": 0.52}}, "strongest_Bragg_peak_of_the_outermost": {"Hf": 1.0, "Si": 0.5}, "fewest_bonds_to_cut_to_part_the_films": 6, "Si_O_Si_bridges": 45, "oxygens_on_one_Si": 6, "O_O_bonds": 0}, "structure_from_the_learned_potentials": {"cell_angstrom": [10.5, 10.5, 30.0], "elements": "Si O O O O Si Si O O O Si O Si O O Si Si O Si Si O O O O O O O Si O O Si O O O O O O O Si O Si Si O O Si O Si O O O O Si O O O O Si O O O Si O O Si O O Si O O Si Si Si O O O O Hf O O Hf Hf O O O O O Hf O O O O O Hf O O O Hf O O O O O O Hf O O Hf Hf Hf O O O O O Hf O O Hf Hf Hf O O Hf O O Hf O O O O Hf Hf O O Hf O Hf O Hf Hf O Hf Hf O Nb O O P P O P O O O O O O O O O O P O Nb O O P O P O O O", "tags": "1111101001001000110101010100110100111100100110101001001000011110010110111121112112111211121211222122111121221212211111122222212121221122221222221111111111111111111111111111", "positions_angstrom": [[7.432, 5.144, 12.96], [8.581, 10.006, 12.556], [2.397, 8.727, 10.462], [9.673, 1.909, 13.029], [7.381, 6.76, 12.616], [1.683, 9.349, 5.794], [9.2, 6.887, 9.516], [3.358, 4.165, 8.39], [4.925, 0.256, 5.552], [8.608, 8.208, 10.295], [9.61, 0.079, 5.978], [5.833, 0.377, 8.018], [3.771, 1.293, 11.217], [0.012, 7.313, 8.67], [5.95, 8.423, 5.222], [5.747, 9.278, 8.288], [8.245, 1.869, 9.914], [2.369, 0.622, 11.777], [7.364, 8.308, 6.066], [6.134, 2.787, 12.302], [2.105, 6.207, 7.637], [0.589, 4.093, 12.122], [8.967, 1.576, 5.8], [8.61, 4.259, 12.397], [4.511, 8.769, 7.343], [5.655, 8.699, 9.79], [7.072, 8.589, 7.65], [4.584, 9.181, 5.749], [8.543, 0.274, 10.091], [4.759, 0.022, 11.229], [1.116, 0.447, 8.099], [4.563, 2.362, 12.14], [8.209, 4.13, 6.49], [3.106, 8.949, 5.071], [3.196, 9.41, 17.602], [1.747, 6.518, 11.824], [6.979, 2.279, 10.942], [6.749, 2.393, 13.767], [8.014, 2.541, 6.722], [8.266, 6.064, 8.391], [9.338, 0.431, 13.65], [0.682, 6.831, 7.266], [0.907, 7.991, 6.187], [0.145, 9.422, 11.512], [5.179, 9.0, 11.297], [1.533, 2.036, 8.084], [9.076, 9.582, 11.058], [8.243, 2.182, 8.294], [1.433, 4.92, 9.81], [2.145, 10.183, 7.106], [6.48, 2.259, 6.314], [1.53, 9.988, 10.953], [10.131, 0.107, 7.536], [10.202, 5.732, 6.61], [6.099, 4.445, 12.396], [7.892, 6.78, 5.897], [8.597, 5.654, 6.841], [3.987, 2.076, 7.124], [8.492, 9.428, 5.659], [9.772, 5.979, 10.749], [0.736, 5.399, 11.17], [3.572, 6.443, 9.879], [9.522, 2.685, 10.517], [5.31, 1.259, 6.756], [0.48, 10.253, 5.1], [3.547, 1.901, 9.742], [3.064, 2.584, 8.322], [1.05, 0.174, 9.624], [4.191, 7.869, 11.908], [2.675, 5.5, 8.957], [2.93, 7.335, 11.072], [9.746, 3.178, 12.043], [3.829, 2.595, 21.478], [7.104, 2.44, 20.229], [1.94, 9.187, 23.115], [8.788, 10.25, 19.39], [6.977, 9.221, 19.597], [5.558, 5.371, 18.806], [8.939, 9.187, 23.114], [3.019, 2.819, 17.957], [1.832, 5.362, 20.273], [3.69, 8.861, 24.928], [2.132, 7.401, 19.611], [3.754, 5.453, 21.164], [1.367, 3.307, 17.081], [1.936, 1.215, 22.914], [10.126, 3.864, 17.79], [2.232, 1.062, 18.968], [5.282, 10.465, 19.346], [5.439, 3.936, 23.114], [6.834, 1.779, 17.204], [8.94, 3.939, 23.117], [3.555, 9.363, 19.615], [2.422, 10.071, 15.29], [3.689, 1.168, 24.868], [0.188, 6.42, 24.879], [3.691, 10.3, 23.397], [1.373, 9.543, 20.148], [7.19, 6.419, 24.873], [1.94, 3.939, 23.112], [7.505, 7.376, 20.108], [4.815, 2.665, 19.104], [3.586, 0.073, 21.232], [5.304, 1.492, 20.778], [0.192, 3.609, 24.927], [7.112, 0.018, 21.265], [5.439, 7.715, 24.504], [0.188, 10.302, 23.398], [6.581, 3.411, 18.467], [7.188, 3.61, 24.929], [0.125, 4.971, 21.346], [0.188, 8.863, 24.927], [8.937, 1.216, 22.917], [4.989, 8.067, 20.105], [5.571, 6.263, 20.799], [0.159, 8.619, 18.328], [3.05, 5.275, 18.382], [8.739, 1.31, 20.693], [8.992, 5.835, 20.369], [8.939, 7.716, 24.505], [8.94, 6.467, 22.92], [3.691, 6.419, 24.876], [5.439, 2.464, 24.503], [5.437, 1.214, 22.918], [0.189, 1.169, 24.87], [2.148, 1.775, 20.936], [7.188, 8.86, 24.928], [0.189, 5.428, 18.944], [5.437, 6.462, 22.92], [4.61, 6.75, 16.935], [8.939, 2.464, 24.503], [1.938, 7.716, 24.508], [0.182, 1.021, 21.047], [7.189, 5.15, 21.291], [0.19, 5.054, 23.405], [5.44, 9.186, 23.112], [3.69, 5.053, 23.403], [7.19, 1.168, 24.875], [0.269, 0.262, 18.654], [7.19, 5.051, 23.402], [1.938, 6.467, 22.923], [1.94, 2.464, 24.5], [7.191, 10.302, 23.401], [3.689, 3.61, 24.928], [7.642, 2.128, 15.583], [1.973, 3.431, 19.774], [0.294, 10.424, 14.174], [6.603, 7.805, 13.499], [0.834, 9.743, 15.486], [10.29, 7.545, 20.594], [3.547, 10.263, 16.376], [7.106, 4.138, 16.501], [7.353, 8.445, 14.681], [8.303, 4.486, 18.946], [4.788, 9.6, 15.737], [7.774, 5.27, 14.53], [9.767, 2.088, 18.867], [0.434, 0.185, 16.658], [5.428, 7.17, 14.219], [9.388, 5.31, 16.44], [9.233, 2.768, 16.052], [4.404, 5.43, 17.718], [3.704, 1.236, 16.672], [5.976, 8.039, 16.174], [8.337, 0.495, 14.916], [4.548, 4.119, 16.928], [7.946, 5.352, 16.058], [7.253, 6.592, 16.581], [0.774, 8.183, 19.642], [0.569, 8.318, 15.563], [6.679, 8.909, 17.571], [6.327, 8.911, 12.454]]}, "structure_after_r2SCAN": {"cell_angstrom": [10.5, 10.5, 30.0], "elements": "Si O O O O Si Si O O O Si O Si O O Si Si O Si Si O O O O O O O Si O O Si O O O O O O O Si O Si Si O O Si O Si O O O O Si O O O O Si O O O Si O O Si O O Si O O Si Si Si O O O O Hf O O Hf Hf O O O O O Hf O O O O O Hf O O O Hf O O O O O O Hf O O Hf Hf Hf O O O O O Hf O O Hf Hf Hf O O Hf O O Hf O O O O Hf Hf O O Hf O Hf O Hf Hf O Hf Hf O Nb O O P P O P O O O O O O O O O O P O Nb O O P O P O O O", "tags": "1111101001001000110101010100110100111100100110101001001000011110010110111121112112111211121211222122111121221212211111122222212121221122221222221111111111111111111111111111", "positions_angstrom": [[7.369, 5.045, 12.983], [8.412, 9.969, 12.433], [2.283, 8.661, 10.462], [9.575, 1.815, 13.033], [7.368, 6.67, 12.704], [1.683, 9.349, 5.794], [9.204, 6.854, 9.514], [3.358, 4.165, 8.39], [4.925, 0.256, 5.552], [8.571, 8.159, 10.263], [9.61, 0.079, 5.978], [5.833, 0.377, 8.018], [3.714, 1.247, 11.199], [0.012, 7.313, 8.67], [5.95, 8.423, 5.222], [5.747, 9.278, 8.288], [8.194, 1.829, 9.896], [2.321, 0.574, 11.766], [7.364, 8.308, 6.066], [6.04, 2.733, 12.214], [2.105, 6.207, 7.637], [0.574, 3.988, 12.085], [8.967, 1.576, 5.8], [8.64, 4.231, 12.529], [4.511, 8.769, 7.343], [5.637, 8.728, 9.807], [7.072, 8.589, 7.65], [4.584, 9.181, 5.749], [8.514, 0.235, 9.997], [4.74, 0.004, 11.307], [1.116, 0.447, 8.099], [4.45, 2.387, 12.068], [8.209, 4.13, 6.49], [3.106, 8.949, 5.071], [2.776, 8.893, 17.594], [1.717, 6.439, 11.838], [6.886, 2.195, 10.868], [6.585, 2.288, 13.676], [8.014, 2.541, 6.722], [8.266, 6.064, 8.391], [9.13, 0.34, 13.591], [0.682, 6.831, 7.266], [0.907, 7.991, 6.187], [0.059, 9.433, 11.498], [5.146, 8.972, 11.331], [1.533, 2.036, 8.084], [9.009, 9.551, 10.99], [8.243, 2.182, 8.294], [1.426, 4.903, 9.793], [2.145, 10.183, 7.106], [6.48, 2.259, 6.314], [1.463, 9.952, 10.951], [10.131, 0.107, 7.536], [10.202, 5.732, 6.61], [6.105, 4.381, 12.246], [7.892, 6.78, 5.897], [8.597, 5.654, 6.841], [3.987, 2.076, 7.124], [8.492, 9.428, 5.659], [9.758, 5.92, 10.734], [0.713, 5.322, 11.17], [3.556, 6.438, 9.893], [9.43, 2.654, 10.554], [5.31, 1.259, 6.756], [0.48, 10.253, 5.1], [3.53, 1.823, 9.705], [3.064, 2.584, 8.322], [1.037, 0.153, 9.614], [4.106, 7.876, 11.914], [2.675, 5.5, 8.957], [2.866, 7.299, 11.087], [9.7, 3.112, 12.084], [3.388, 2.077, 21.463], [6.672, 1.921, 20.179], [1.493, 8.618, 23.078], [8.343, 9.742, 19.365], [6.522, 8.712, 19.596], [5.146, 4.892, 18.762], [8.492, 8.618, 23.077], [2.608, 2.294, 17.934], [1.408, 4.87, 20.263], [3.244, 8.292, 24.891], [1.717, 6.91, 19.612], [3.327, 4.926, 21.129], [0.987, 2.856, 17.059], [1.489, 0.646, 22.877], [9.755, 3.391, 17.812], [1.816, 0.561, 18.968], [4.825, 9.972, 19.327], [4.992, 3.367, 23.077], [6.417, 1.396, 17.112], [8.493, 3.37, 23.08], [3.114, 8.859, 19.606], [1.99, 9.468, 15.286], [3.242, 0.6, 24.831], [-0.259, 5.852, 24.842], [3.244, 9.731, 23.36], [0.933, 9.038, 20.131], [6.743, 5.85, 24.836], [1.494, 3.37, 23.075], [7.074, 6.871, 20.093], [4.393, 2.191, 19.084], [3.139, -0.438, 21.214], [4.864, 0.988, 20.753], [-0.255, 3.04, 24.89], [6.664, -0.498, 21.236], [4.992, 7.146, 24.467], [-0.258, 9.733, 23.361], [6.166, 2.947, 18.446], [6.741, 3.041, 24.892], [-0.316, 4.428, 21.312], [-0.258, 8.294, 24.89], [8.49, 0.647, 22.88], [4.566, 7.57, 20.098], [5.132, 5.75, 20.772], [-0.251, 8.106, 18.299], [2.648, 4.848, 18.354], [8.29, 0.794, 20.664], [8.56, 5.344, 20.366], [8.492, 7.147, 24.468], [8.494, 5.898, 22.883], [3.244, 5.85, 24.839], [4.992, 1.895, 24.466], [4.99, 0.646, 22.88], [-0.258, 0.6, 24.833], [1.703, 1.286, 20.928], [6.741, 8.292, 24.891], [-0.218, 4.986, 18.938], [4.99, 5.894, 22.883], [4.244, 6.252, 16.861], [8.493, 1.895, 24.466], [1.492, 7.148, 24.471], [-0.26, 0.515, 20.973], [6.742, 4.624, 21.25], [-0.257, 4.485, 23.368], [4.994, 8.617, 23.075], [3.243, 4.484, 23.366], [6.743, 0.599, 24.838], [-0.171, -0.238, 18.662], [6.743, 4.482, 23.365], [1.491, 5.898, 22.886], [1.493, 1.895, 24.463], [6.744, 9.733, 23.364], [3.242, 3.041, 24.891], [7.276, 1.841, 15.541], [1.544, 2.944, 19.737], [0.029, 10.266, 14.172], [6.464, 7.639, 13.549], [0.374, 9.376, 15.426], [9.875, 7.048, 20.584], [3.105, 9.732, 16.359], [6.714, 3.791, 16.472], [7.075, 8.223, 14.827], [7.901, 3.983, 18.938], [4.348, 9.103, 15.7], [7.425, 5.043, 14.581], [9.342, 1.592, 18.833], [0.053, -0.253, 16.663], [5.256, 6.903, 14.115], [9.031, 4.913, 16.501], [8.865, 2.422, 16.076], [3.99, 4.947, 17.67], [3.226, 0.715, 16.625], [5.596, 7.6, 16.164], [8.036, 0.296, 14.772], [4.125, 3.631, 16.891], [7.599, 5.002, 16.109], [6.922, 6.236, 16.673], [0.352, 7.674, 19.618], [-0.118, 8.011, 15.337], [6.21, 8.507, 17.572], [6.24, 8.783, 12.53]]}, "notes_on_the_results": {"note": "This is one small cell. Its step scatters from cell to cell by 0.6 to 1.2 V, depending on the layer, so only the mean of many is a prediction. A state's shares are as the DFT code divides it among the atoms, and another division would give other shares. In 30 of the 114 cells in the mean, cutting 3 bonds or fewer would part the two films. The other 84 have a mean shift of −0.62 ± 0.10 V."}, "run_times": ["melt and quench of 2 cells with the learned potential PET-MAD, 64 runs (172 atoms): 2,128 to 6,033 s each on 4 vCPUs (AMD EPYC, Intel Xeon).", "r²SCAN relaxation, 127 runs (172 atoms): 105 to 955 s each on 16 vCPUs (AMD EPYC, Intel Xeon).", "HSE06 single point, 3 runs (172 atoms): 422 to 523 s each on 16 vCPUs (AMD EPYC, Intel Xeon)."]}